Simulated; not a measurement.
{"formula": "Ba4B11O20F", "space_group": "Cmc2_1", "property": "piezoelectric response", "method": {"name": "r²SCAN, from the Berry phases and stresses of strained cells, the Born charges and the vibrations at Γ, at 0 K", "program": "dft", "known_error": "In our tests of r²SCAN on three crystals like wurtzite, d₃₃ was 2 to 20% from the measured one, and a soft crystal's coefficients, or those whose electrons' and atoms' parts largely cancel, can be much further off."}, "notes": ["The remaining notes are on the crystal's structure and ground state.", "The gap in r²SCAN is typically 20 to 30% too narrow, by our tests."], "caution": "Some of these results are doubtful; see the notes after them.", "structure": {"cell": {"a": 18.841, "b": 10.727, "c": 8.648}, "sites": [["Ba", "4a", 0, 0.0845, 0], ["Ba", "4a", 0, 0.3283, 0.3689], ["Ba", "8b", 0.1728, 0.2519, 0.7037], ["B", "4a", 0, 0.3279, 0.7795], ["B", "8b", 0.0652, 0.4167, 0.0112], ["B", "8b", 0.148, 0.2536, 0.1033], ["B", "8b", 0.1627, 0.0993, 0.3143], ["B", "8b", 0.1798, 0.032, 0.0493], ["B", "8b", 0.19, 0.4671, 0.0295], ["O", "4a", 0, 0.2421, 0.6663], ["O", "4a", 0, 0.4761, 0.0544], ["O", "8b", 0.063, 0.369, 0.8481], ["O", "8b", 0.08, 0.3129, 0.1144], ["O", "8b", 0.1224, 0.4878, 0.5188], ["O", "8b", 0.1425, 0.1435, 0.0029], ["O", "8b", 0.1535, 0.0794, 0.4688], ["O", "8b", 0.1652, 0.0014, 0.214], ["O", "8b", 0.1713, 0.2185, 0.262], ["O", "8b", 0.203, 0.3409, 0.0395], ["O", "8b", 0.2434, 0.4471, 0.5291], ["F", "4a", 0, 0.0888, 0.2957]], "relaxed_in": "r²SCAN", "starting_structure": "a measured one from the Crystallography Open Database"}, "values": {"largest_longitudinal_e_C_per_m2": null, "largest_longitudinal_d_pC_per_N": null, "largest_shear_d_pC_per_N": null, "size_of_hydrostatic_d_pC_per_N": null, "largest_longitudinal_g_mV_m_per_N": null, "largest_thickness_coupling_k2_percent": null, "largest_shear_thickness_coupling_k2_percent": null, "largest_clamped_film_e31f_C_per_m2": null, "largest_harvesting_figure_GPa": null, "e_C_per_m2": null, "d_pC_per_N": null}, "ground_state": {"method": "r²SCAN", "program": "dft", "energy_above_hull_meV_per_atom": 0, "magnetic_order": "none"}, "notes_on_the_results": {"notes": ["No reliable coefficients were found. A vibration at Γ is imaginary, at 48i cm⁻¹, so in r²SCAN the crystal would distort, unless zero-point motion or heat holds it. The response to a strain is given only at a minimum. That vibration's kinetic energy is 77% O and 14% Ba. Moving the atoms along the vibration at 48i cm⁻¹ would lower the space group to P2_1."]}, "run_times": {"this_property": ["r²SCAN DFPT Γ-point phonons, permittivity and Born charges with their ground state (72 atoms, 16 k-points, further k-points of its own for the field's response): 13 min on 16 vCPUs (Intel Xeon)."]}}